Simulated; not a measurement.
{"formula": "NaCa3RuO6", "space_group": "R-3c", "property": "dielectric response", "method": {"name": "r²SCAN finite displacements for the vibrations and the Born charges, by forces and Berry phases, and HSE06 perturbation theory for the electronic permittivity, at 0 K, in its magnetic order", "program": "dft", "known_error": "In our tests of this method on magnetic insulators in which HSE06 gave a value, most of them with a U, the electronic permittivity was typically 5% from the measured one (12 crystals, whose mean errors reached 10%), and the static one typically 7% (15, many measured at room temperature, whose mean errors reached 21%), but no tested crystal had a moment on a 4d or 5d metal."}, "notes": ["Perturbation theory here doesn't take r²SCAN with spin, so the electronic permittivity is HSE06's, on the same structure.", "The indices and the reflectance, at normal incidence, hold well below the gap and above the vibrations, and the polarisability is by Clausius and Mossotti's relation. A single permittivity is a mean over directions, and the single index and the reflectance follow from the mean electronic permittivity. The principal indices are listed lowest first, and the birefringence is their spread.", "Tensors have x along a and y in the plane of a and b, and a Born tensor is that of the atom at its site's listed position, with a row for each direction of the field.", "The listed frequencies are harmonic, at Γ and transverse, with each degenerate set given once. Stability away from Γ wasn't calculated.", "The remaining notes are on the crystal's structure and ground state.", "r²SCAN can choose the wrong magnetic order, or give one to a crystal that really has none."], "caution": "The crystal's structure or ground state is in some doubt; see the notes after the results.", "structure": {"cell": {"a": 9.209, "c": 11.133}, "sites": [["Na", "6a", 0, 0, 0.25], ["Ca", "18e", 0.3557, 0, 0.25], ["Ru", "6b", 0, 0, 0], ["O", "36f", 0.0309, 0.1886, 0.3999]], "relaxed_in": "r²SCAN", "starting_structure": "a calculated one from the Materials Project"}, "values": {"static_permittivity": 16.1, "electronic_permittivity": 4.33, "ionic_permittivity": 11.8, "refractive_index": 2.08, "principal_refractive_indices": [2.032, 2.104, 2.104], "birefringence": 0.072, "reflectance_below_the_gap": 0.123, "electronic_polarisability_Å3_per_formula_unit": 17.1, "static_permittivity_tensor": [[18.0, 0, 0], [0, 18.0, 0], [0, 0, 12.3]], "electronic_permittivity_tensor": [[4.43, 0, 0], [0, 4.43, 0], [0, 0, 4.13]], "born_charges_e": [{"site": "Na", "mean": 0.94, "tensor": [[0.7, 0, 0], [0, 0.7, 0], [0, 0, 1.41]]}, {"site": "Ca", "mean": 2.58, "tensor": [[2.5, 0, 0], [0, 2.91, 0.6], [0, 0.47, 2.32]]}, {"site": "Ru", "mean": 5.53, "tensor": [[5.72, 0.23, 0], [-0.23, 5.72, 0], [0, 0, 5.14]]}, {"site": "O", "mean": -2.37, "tensor": [[-1.96, 0.64, -0.44], [0.4, -2.89, 0.98], [-0.45, 1.05, -2.25]]}], "infrared_active_frequencies_cm-1": [138, 149, 160, 194, 209, 234, 258, 278, 314, 346, 352, 379, 390, 410, 494, 496, 577], "permittivity_that_each_adds": [0.89, 0.13, 0.57, 0.23, 0.7, 3.57, 1.23, 0.11, 0.02, 0.01, 0.38, 0.73, 0.58, 0.73, 0.83, 0.69, 0.38], "other_optical_frequencies_cm-1": [134, 159, 162, 172, 182, 201, 226, 226, 236, 248, 263, 270, 277, 327, 332, 382, 412, 417, 432, 450, 559, 560, 596, 666, 684], "highest_polar_longitudinal_frequency_cm-1": 699}, "ground_state": {"method": "r²SCAN", "program": "dft", "energy_above_hull_meV_per_atom": 0, "magnetic_order": "antiferromagnetic"}, "notes_on_the_results": {"notes": ["Of the 11.8 that the ions add to the mean permittivity, 3.57 comes from the vibration at 234 cm⁻¹ (kinetic energy 57% Ca, 23% Na and 16% O) and 1.23 from that at 258 cm⁻¹ (62% Ca, 25% O and 12% Na). The lowest vibration that adds 0.1 or more is at 138 cm⁻¹ (56% Ca, 28% Ru and 12% O), and adds 0.89. The polar vibrations' mean frequency, weighted by what each adds and taken over inverse squares, is 239 cm⁻¹.", "The lowest optical vibration's kinetic energy is 45% Na, 32% O and 23% Ca, and the highest one's 100% O.", "The structure's symmetry forbids piezoelectricity.", "For comparison, the crystal was relaxed again and calculated wholly in PBEsol, with a U of 3.5 eV on Ru. Its volume there is 1.5% smaller. Its gap on the k-mesh is then 1.52 eV. That gives a mean electronic permittivity of 5.53 and a static one of 17.9, with the lowest vibration at 129 cm⁻¹. That relaxation, and any run in PBEsol with phonons or Berry phases, count in this record's times, but not in its values.", "The remaining notes are on the crystal's structure and ground state.", "Without a U, the gap in r²SCAN of a compound with moments on an open d shell can be several times too narrow.", "The ground state leaves out spin–orbit coupling, which is strong on Ru, and can change or remove the moments, and with them the order and any gap."]}, "run_times": {"this_property": ["r²SCAN finite-difference Γ-point phonons with their ground state (22 atoms, 54 k-points, spin-polarised): 3.2 min on 16 vCPUs (AMD EPYC).", "r²SCAN single point with Berry-phase polarisation, 13 runs (22 atoms, 5×5×5 k-mesh, spin-polarised): 9 to 67 s each on 16 vCPUs, summing to 7.7 min.", "HSE06 single point (22 atoms, 3×3×3 k-mesh, spin-polarised): 30 s on 16 vCPUs (AMD EPYC).", "HSE06 DFPT permittivity and Born charges with their ground state (22 atoms, 3×3×3 k-mesh, further k-points of its own for the field's response, spin-polarised): 3.6 min on 32 vCPUs (Intel Xeon).", "PBEsol+U single point (22 atoms, 32 k-points, spin-polarised): 12 s on 4 vCPUs (Intel Xeon).", "PBEsol+U single point (22 atoms, 128 k-points, spin-polarised): 3 s on one H100 GPU.", "PBEsol+U relaxation (22 atoms, 32 k-points, spin-polarised, 6 steps): 22 s on 4 vCPUs (Intel Xeon).", "PBEsol+U single point with band energies, 2 runs (22 atoms, 128 k-points, spin-polarised): 20 s (bands at 13 k-points) and 83 s (bands at 46 k-points) on 4 vCPUs.", "PBEsol+U DFPT Γ-point phonons, permittivity and Born charges with their ground state (22 atoms, 54 k-points, further k-points of its own for the field's response, spin-polarised): 1.8 min on 16 vCPUs (AMD EPYC).", "Together these used 5.6 vCPU-hours and 3 s of an H100."]}}